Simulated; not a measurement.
{"material": "amorphous Ge₃₉Se₄₀Te₂₁", "nominal_atomic_percent": {"Ge": 39.0, "Se": 40.0, "Te": 21.0}, "how_its_cells_were_made": "A learned potential (a NEP) cooled 6 melts of about 100 atoms (starting temperature 1200 K) at 0.7 K/ps, under 0.3 GPa, and another, PET-MAD, annealed them. VASP, in r²SCAN+rVV10 without spin, then relaxed each glass's atoms and volume at 0 K. The melts were cooled under a load, which was chosen to bring six trial glasses near their measured densities. So fast a quench leaves more disorder than a real glass has, and the composition may really crystallise or unmix.", "cell": "Number 1 of 6. One cell's values scatter about the glass's.", "atoms_in_the_cell": {"Ge": 39, "Se": 40, "Te": 21}, "structure": {"method": "A learned potential's quench, last relaxed in r²SCAN+rVV10 by our DFT code.", "cubic_cell_side_angstrom": 14.553, "positions_angstrom": {"Ge": [[9.41, 13.37, 3.79], [11.56, 14.38, 8.67], [4.17, 5.97, 10.4], [6.41, 5.55, 4.58], [14.41, 0.04, 8.08], [0.63, 6.76, 9.91], [4.28, 0.21, 3.49], [10.27, 5.23, 12.78], [12.92, 12.06, 3.1], [10.61, 3.74, 1.53], [5.98, 11.74, 4.76], [13.47, 12.67, 5.43], [3.41, 3.66, 3.16], [12.27, 14.15, 12.1], [10.3, 4.49, 5.3], [0.42, 6.14, 2.6], [9.86, 8.81, 7.04], [12.85, 8.25, 7.84], [11.56, 12.97, 14.17], [0.24, 9.8, 8.12], [7.99, 7.97, 12.65], [2.68, 1.32, 0.43], [9.35, 13.01, 6.23], [5.28, 9.45, 4.17], [3.16, 9.32, 10.8], [9.26, 13.88, 11.41], [5.74, 9.89, 0.51], [9.87, 1.29, 3.3], [9.85, 4.45, 8.82], [1.73, 2.76, 10.03], [13.47, 7.05, 14.5], [7.42, 3.86, 2.82], [2.93, 6.83, 5.27], [13.75, 9.69, 0.21], [7.16, 4.59, 11.29], [0.95, 10.07, 11.59], [7.2, 12.7, 2.89], [6.22, 11.32, 11.5], [1.33, 1.35, 12.04]], "Se": [[1.32, 6.67, 0.51], [4.33, 2.21, 4.79], [0.12, 11.43, 9.82], [2.19, 0.01, 2.37], [14.14, 8.07, 11.59], [10.24, 7.53, 13.35], [11.9, 4.07, 14.1], [8.28, 10.12, 11.73], [0.98, 7.71, 4.33], [11.19, 3.26, 7.32], [6.56, 7.7, 14.53], [9.19, 1.85, 1.1], [11.86, 2.69, 3.33], [4.96, 4.08, 11.8], [4.25, 13.26, 5.33], [8.2, 4.25, 13.36], [14.46, 14.15, 11.24], [7.72, 10.78, 1.52], [8.45, 2.61, 4.8], [7.45, 6.84, 10.6], [6.06, 14.51, 1.9], [2.18, 8.24, 8.72], [1.79, 5.02, 11.09], [9.25, 5.5, 2.25], [4.26, 5.95, 3.35], [11.16, 12.56, 10.53], [4.76, 11.26, 13.41], [11.1, 8.83, 9.23], [14.1, 0.36, 5.58], [0.97, 11.01, 13.71], [4.04, 8.8, 6.08], [11.67, 10.64, 13.95], [11.58, 12.14, 6.95], [13.76, 6.05, 8.21], [8.02, 3.11, 9.62], [12.69, 6.49, 2.32], [11.3, 5.11, 10.62], [14.37, 10.35, 2.47], [3.86, 7.63, 12.22], [4.8, 10.59, 9.66]], "Te": [[3.73, 9.54, 2.09], [10.69, 1.54, 11.24], [7.11, 13.4, 10.06], [8.77, 6.17, 7.19], [5.64, 5.33, 7.14], [14.25, 2.66, 8.53], [12.01, 8.2, 5.46], [1.0, 11.15, 6.04], [3.47, 0.13, 12.83], [7.52, 11.21, 6.76], [10.54, 11.13, 3.15], [2.9, 4.78, 6.84], [0.84, 3.65, 3.31], [3.89, 1.96, 8.83], [8.95, 0.4, 7.83], [7.4, 7.95, 4.06], [0.49, 2.47, 14.22], [2.53, 14.13, 8.78], [4.46, 3.14, 0.88], [8.95, 13.22, 13.87], [12.91, 14.12, 1.51]]}}, "density": {"method": "The volume that VASP's r²SCAN+rVV10 gave after the learned potential's quench.", "known_error": "It was about 4% under the measured density in 32 chalcogenide glasses and films.", "g_per_cm3": 4.67}, "thermal_conductivity": {"method": "Calculated by the harmonic theory of Allen and Feldman, in r²SCAN+rVV10 without spin, by our plane-wave PAW DFT code. That relaxed the cell's atoms again at its volume, to 0.003 eV/Å, and found its force constants by perturbation theory, at 300 eV and Γ. They were interpolated to 4×4×4 wavevectors, with the long-ranged forces of the Born charges. A mode's diffusivity sums its couplings to the others by the heat flux, and we gave that sum's delta function a Gaussian's standard deviation of 0.38 meV, which is four spacings of the lower half of the modes. The modes have Bose–Einstein statistics, and the structure is frozen at every temperature. Anharmonicity, the long free paths of sound waves, any electrons' heat and a film's interfaces are left out.", "known_error": "It usually reads low, and it failed its check on changes. For about 35 chalcogenide glasses and films at room temperature, it gave a median of about 0.75 of the measured value, and 0.6 to 1.15 for eight in ten. Most bulk selenides read about 0.7, as did Ge₂Sb₂Te₅, the best-measured film, while one laboratory's films and two Te-rich glasses mostly read high. It followed the changes among bulk Ge–Ga–Se glasses, but among like tellurides it did worse than assuming none. Other temperatures are unchecked, and many such glasses soften or crystallise below 600 K.", "at_300_k_w_per_m_k": 0.15, "along_x_y_and_z_at_300_k_w_per_m_k": [0.135, 0.164, 0.151], "by_temperature_w_per_m_k": {"100 K": 0.135, "150 K": 0.143, "200 K": 0.147, "250 K": 0.149, "300 K": 0.15, "400 K": 0.151, "500 K": 0.152, "600 K": 0.152}}, "dielectric_response": {"method": "Perturbation theory in r²SCAN+rVV10 by our DFT code, on one shifted k-point, with the ions' part from the harmonic modes at Γ. One soft mode can dominate that part in a cell.", "known_error": "These weren't checked against measurements, and defect levels in a quenched cell's gap can inflate them. In 99 chalcogenide cells the electronic constant was a median 6% above that of a method in VASP, and the static one 9%.", "electronic_dielectric_constant": 9.18, "static_dielectric_constant": 16.6, "mean_born_charges_e": {"Ge": 2.11, "Se": -1.58, "Te": -0.92}}, "run_times": ["r²SCAN+rVV10 relaxation, perturbation theory with a field and Allen–Feldman sums in our DFT code (100 atoms): 1,092 s on 16 vCPUs (AMD EPYC)."]}